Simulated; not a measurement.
{"formula": "VRu2Ir", "space_group": "P1", "property": "Mössbauer parameters", "of": {"nucleus": "193Ir"}, "method": {"name": "r²SCAN", "program": "dft", "known_error": "These runs use's own PAW data, which differ from the ground state's."}, "notes": ["Spin–orbit coupling is left out, which can move the gradients at and beside Ir. In our tests it moved some heavy elements' by next to nothing, and Bi's in Bi₂Se₃ by over half.", "Where the asymmetry is near 1, the signs and Vzz's axis say little."], "values": {"sites": {"Ir1": {"isomer_shift_mm_per_s": 1.32, "quadrupole_splitting_mm_per_s": 0.77, "Vzz_1e21_V_per_m2": 4.93, "asymmetry": 0.23, "Vzz_axis": "at 83° to its shortest bond (to V)"}, "Ir2": {"isomer_shift_mm_per_s": 1.22, "quadrupole_splitting_mm_per_s": 0.72, "Vzz_1e21_V_per_m2": 4.08, "asymmetry": 0.99}}, "mean_isomer_shift_mm_per_s": 1.27}, "structure": {"cell": {"a": 5.068, "b": 5.083, "c": 5.385, "alpha": 106, "beta": 105.36, "gamma": 115.17}, "sites": [["V", "1a", 0, 0, 0], ["V", "1a", 0.4426, 0.9154, 0.3565], ["Ru", "1a", 0.0077, 0.9926, 0.4957], ["Ru", "1a", 0.4317, 0.922, 0.8523], ["Ru", "1a", 0.5052, 0.49, 0.4951], ["Ru", "1a", 0.9278, 0.4142, 0.3383], ["Ir", "1a", 0.5104, 0.5002, 0.0086], ["Ir", "1a", 0.9324, 0.4233, 0.8493]], "relaxed_in": "r²SCAN", "starting_structure": "a calculated one from the Open Quantum Materials Database"}, "ground_state": {"method": "r²SCAN", "program": "dft", "energy_above_hull_meV_per_atom": 6, "magnetic_order": "none"}, "notes_on_the_results": {"notes": ["The parameters are for atoms at rest. Velocities are for the γ ray of 73 keV. The splitting has the sign of eQVzz, for the ground level's tabulated quadrupole moment Q of +751 mb (Stone, IAEA, INDC(NDS)-0833, 2021). A site's number counts its element's sites in the structure's order.", "At Ir2 the asymmetry is so near 1 that the quadrupole splitting and Vzz have no sign.", "By Löwdin's projections in the DFT code, Ir1's d orbitals hold 7.83 electrons, and dxy + dx²−y² − (dxz + dyz)/2 − dz² is +0.08, with z along the axis of Vzz; Ir2's d orbitals hold 7.87 electrons, and dxy + dx²−y² − (dxz + dyz)/2 − dz² is −0.01, with z along the axis of Vzz. These counts move charge from anions to cations, so they compare only between sites with like neighbours, and to about 0.03 electron. A positive imbalance makes Vzz more positive, but uneven p orbitals, which aren't counted, often outweigh it.", "The isomer shift is against Ir metal, from the density at the nucleus by a straight line that is fitted to the measured shifts of 7 sites. So few sites make the known error itself unsure, and five of them are complex ions, which we calculated in salts of our own choice."]}, "run_times": {"this_property": ["r²SCAN single point with electric field gradients (8 atoms, 3,840 k-points): 4.9 min on 16 vCPUs (Intel Xeon).", "r²SCAN single point with electric field gradients on a coarser k-mesh as a check (8 atoms, 1,872 k-points): 1.9 min on 16 vCPUs (Intel Xeon).", "r²SCAN single point (8 atoms, 810 k-points): 42 s on 16 vCPUs (AMD EPYC).", "Together these used 2.0 vCPU-hours."]}}